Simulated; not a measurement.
{"formula": "Ca3AsN", "space_group": "Pnma", "property": "point defect", "of": {"defect": "Se on As's site"}, "method": {"name": "r²SCAN supercell at one k-point, searched from several starting structures in PBEsol, corrected for its size, and set against HSE06's band edges", "program": "VASP 6.6.1, with our DFT code for the band edges and the permittivity, and pydefect 0.10.1 for the correction"}, "notes": ["Charges from +1 to −1 were calculated, in a supercell of 60 atoms whose images lie 9.5 Å apart. There, at one mean-value k-point, away from Γ, VASP relaxed ten defect structures with PBEsol, and then, with r²SCAN, the best at each charge that the defect held. A relaxation stops, often at its first step in the second functional, once it is predicted to gain under 4 meV more in the first or 8 meV in the second, and that gain is counted. One that runs out of steps may have up to 50 meV left. The size correction (after Kumagai and Oba) uses a static permittivity of 23 to 26 by axis.", "Only the nearest neighbours are listed, so longer bonds may be left out.", "The remaining notes are on the crystal's structure and ground state.", "The gap in r²SCAN is typically 20 to 30% too narrow, by our tests."], "caution": "Some of these results are doubtful; see the notes after them.", "values": {"host_band_gap_eV": 1.7, "stable_charges": [1, 0], "further_charges_may_be_stable": true, "transition_levels": [{"charges": "+1/0", "above_valence_band_eV": 1.69, "below_conduction_band_eV": 0.01, "kind": "shallow donor"}], "formation_energy_with_fermi_level_at_valence_band_top_eV": {"+1": -0.91, "0": 0.78}, "formation_energy_with_fermi_level_in_mid_gap_eV": -0.06, "growth_for_these_energies": {"favours_the_defect": "most", "chemical_potentials_from_elements_at_0_K_eV": {"Se": -4.65, "As": -3.79}, "in_equilibrium_with": ["solid Ca₂N from the Materials Project", "solid CaSe from the Materials Project"]}}, "structure": {"cell": {"a": 6.699, "b": 9.502, "c": 6.701}, "sites": [["Ca", "4c", 0.0062, 0.25, 0.0396], ["Ca", "8d", 0.2186, 0.0204, 0.7186], ["As", "4c", 0.4834, 0.25, -0.0019], ["N", "4a", 0, 0, 0]], "relaxed_in": "r²SCAN", "starting_structure": "a measured one from the Crystallography Open Database"}, "ground_state": {"method": "r²SCAN", "program": "our DFT code", "energy_above_hull_meV_per_atom": 0, "magnetic_order": "none"}, "notes_on_the_results": {"notes": ["Aligned by the mean electrostatic potential, HSE06's valence-band top lies 0.32 eV below r²SCAN's, and its conduction-band bottom 0.13 eV above r²SCAN's, whose gap is 1.25 eV with the supercell's settings. Unless it is said below, a deep level stays put while those edges move, so its depth changes by that edge's shift.", "The level (+1/0) is shallow: no deeper state of its electron was found by a search that began in PBEsol, and a hydrogen-like model with a calculated band mass of 0.41 free-electron masses binds it by under 0.01 eV.", "At a charge of +1, it has 10 Ca at 3.10 to 3.68 Å, where As had 10 Ca at 3.06 to 3.61 Å.", "At a charge of −1 the extra electrons spread widely from each of the search's usual starting structures that settled in PBEsol, whose conduction band lies too low. So four distorted starting structures were relaxed again at a k-point where that band lies 0.46 eV higher. None gave a settled structure with those electrons localised in the gap. A DX centre isn't ruled out.", "N₂ is taken as no richer than at 1000 K and 1 bar, and all else is at 0 K. With the Fermi level less than 0.91 eV above the valence-band top its energy is below zero, so it would form until it had pushed the Fermi level back."], "on_the_method": {"known_error": "Twenty donors' levels were 0.15 eV from measured ones on average, but the seven deeper than 0.1 eV were 0.4 off and the worst 1.4; formation energies were 0.5 eV off for Schottky and Frenkel pairs, nearly all in halides, and a like calculation of neutral oxygen vacancies was 0.8 eV off."}}, "run_times": {"this_property": ["Our DFT code, r²SCAN single point (20 atoms, 24 k-points): 12 s on 4 vCPUs (Intel Xeon).", "Our DFT code, HSE06 single point (20 atoms, 32 k-points): 69 s on 32 vCPUs (Intel Xeon).", "Our DFT code, r²SCAN single point with band energies (20 atoms, 54 k-points, bands at 4 k-points): 23 s on 4 vCPUs (Intel Xeon).", "Our DFT code, r²SCAN DFPT Γ-point phonons, permittivity and Born charges with their ground state (20 atoms, 72 k-points, further k-points of its own for the field's response): 3.4 min on 16 vCPUs (AMD EPYC).", "pydefect, finite-size charge corrections, 9 runs: 2 to 3 s each on 4 vCPUs (AMD EPYC), summing to 26 s.", "Its runs, timed or not, include those on the perfect crystal, and any on an element, but not those behind its hull of competing phases."]}}